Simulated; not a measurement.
{"formula": "NaAuP2", "space_group": "C2/c", "property": "Bader charges", "method": {"name": "r²SCAN, with Bader's analysis of the density", "program": "our DFT code", "known_error": "In our tests on over 100 crystals, our DFT code's and VASP's mean charges of an element differed by 0.01 e in the median, and by about 0.3 e at most, in perchlorates, where our DFT code's match a calculation with all the electrons."}, "notes": ["A Bader charge is not an oxidation state: in a salt it's usually smaller, and in an alloy it also counts how the atoms share the space.", "Our own script averages the atoms' charges, and gives any maximum of the density on a bond between two like atoms of a non-metal or metalloid to those atoms.", "The values leave out spin–orbit coupling."], "caution": "The crystal's structure or ground state is in some doubt; see the notes after the results.", "structure": {"cell": {"a": 6.222, "b": 10.813, "c": 5.684, "beta": 121.94}, "sites": [["Na", "4e", 0, 0.1832, 0.25], ["Au", "4e", 0, 0.9076, 0.25], ["P", "8f", 0.0525, 0.4055, 0.9681]], "relaxed_in": "r²SCAN", "starting_structure": "a calculated one from the Open Quantum Materials Database"}, "values": {"mean_charges_e": {"Na": 0.84, "Au": -0.34, "P": -0.25}, "mean_basin_volumes_Å3": {"Na": 9.4, "Au": 27.6, "P": 22.1}}, "ground_state": {"method": "r²SCAN", "program": "our DFT code", "energy_above_hull_meV_per_atom": 0, "magnetic_order": "none"}, "notes_on_the_results": {"notes": ["The remaining notes are on the crystal's structure and ground state.", "The crystal's relaxation began in space group Cc with 8 atoms in the primitive cell, and ended within 0.03 Å of the higher symmetry of space group C2/c.", "In r²SCAN, a gap as narrow as this crystal's is often half the real one, or less."]}, "run_times": {"this_property": ["Our DFT code, r²SCAN single point with Bader charges (8 atoms, 252 k-points): 22 s on 4 vCPUs (Intel Xeon)."]}}